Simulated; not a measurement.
{"formula": "HgCdS2", "space_group": "I-42d", "property": "relaxed structure and formation energy", "method": {"name": "r²SCAN+rVV10", "program": "dft", "known_error": "On compounds with a large volume per atom in our tests, it missed measured formation enthalpies by 0.06 eV per atom and volumes by 1.7% on average. Its competing phases and elements may have used any of our builds. Put on one zero, their energies agreed within 0.13 meV per atom in nine of ten, but about one magnetic run in fifty ended in another state."}, "notes": ["A learned potential took the relaxation's first steps, and DFT finished it. No distortion of lower symmetry was looked for, except any that an order of spins or orbitals brings, so the crystal may be unstable against one.", "The values with spin–orbit coupling rest on a further run, with no atom moved. All the others leave it out.", "The hull is built from a list of measured and predicted phases of these elements, in the same method. Most of those were relaxed by a learned potential and then loosely by DFT, which in a few left the potential's cell as it was.", "The formation energy is relative to solid Hg, hcp Cd and orthorhombic S₈.", "Without spin–orbit coupling, a narrow gap in r²SCAN+rVV10 of a compound of Sb, Te, Hg or Tl can be too wide as well as too narrow."], "caution": "Some of these results are doubtful; see the notes after them.", "structure": {"cell": {"a": 5.866, "c": 11.767}, "sites": [["Hg", "4a", 0, 0, 0], ["Cd", "4b", 0, 0, 0.5], ["S", "8d", 0.2535, 0.25, 0.125]], "relaxed_in": "r²SCAN+rVV10", "before_relaxation": {"source": "a calculated one from the Alexandria database", "space_group": "I-42d", "cell": {"a": 5.962, "c": 11.917}, "sites": [["Hg", "4a", 0, 0, 0], ["Cd", "4b", 0, 0, 0.5], ["S", "8d", 0.2539, 0.25, 0.125]]}}, "values": {"formation_energy_eV_per_atom": -0.488, "energy_above_hull_meV_per_atom": 26, "cohesive_energy_eV_per_atom": 2.54, "band_gap_eV": 0.62, "gap_is_direct": true, "least_direct_gap_eV": 0.62, "density_g_per_cm3": 6.19, "volume_Å3_per_atom": 25.31, "magnetic_order": "none", "formation_energy_with_spin_orbit_eV_per_atom": -0.493, "band_gap_with_spin_orbit_eV": 0.59, "least_direct_gap_with_spin_orbit_eV": 0.59, "dimensions_of_bonding": 3, "is_polar": false, "nearest_neighbours_Å": {"Cd–S": 2.53, "Hg–S": 2.55}, "neighbours": {"Hg": "4 S at 2.55 Å [HgS₄ tetrahedron]", "Cd": "4 S at 2.53 Å [CdS₄ tetrahedron]", "S": "2 Cd at 2.53 Å and 2 Hg at 2.55 Å"}, "lowest_mixture_of_other_formulas": [{"formula": "CdS", "space_group": "P6_3mc", "share_of_atoms": 0.5, "formation_energy_eV_per_atom": -0.786, "structure_is_from": "the Materials Project"}, {"formula": "HgS", "space_group": "P3_221", "share_of_atoms": 0.5, "formation_energy_eV_per_atom": -0.242, "structure_is_from": "the Materials Project"}], "energy_above_that_mixture_meV_per_atom": 26}, "notes_on_the_results": {"notes": ["With a gap as narrow as this crystal's, r²SCAN+rVV10 can put the wrong valley lowest, as it does in Ge.", "Through its 4 S, Hg shares corners with 4 Hg (Hg–S–Hg 109°) and 8 Cd. Through its 4 S, Cd shares corners with 8 Hg and 4 Cd (Cd–S–Cd 110°).", "Another structure of this formula, one built by analogy in space group P-4m2, is level with the crystal, and has nearly the same volume.", "No moments survive from a start with parallel spins.", "The band gap is direct, at Γ."]}, "run_times": {"relaxation_and_ground_state": ["The learned potential PET-MAD, first guess at the structure, which DFT may not use (8 atoms): 10 s on 4 vCPUs (Intel Xeon).", "r²SCAN+rVV10 single point, 4 runs (8 atoms): from 8 s (75 k-points) to 16 s (256 k-points) on 4 vCPUs (AMD EPYC), summing to 52 s.", "r²SCAN+rVV10 relaxation (8 atoms, 5×5×5 k-mesh, 5 steps): 15 s on 4 vCPUs (AMD EPYC).", "r²SCAN+rVV10 single point with band energies, 2 runs (8 atoms, 147 k-points): 11 s (bands at 3 k-points) and 17 s (bands at 70 k-points) on 4 vCPUs (AMD EPYC).", "r²SCAN+rVV10+SOC single point with band energies (8 atoms, 75 k-points, bands at 9 k-points): 12 s on 16 vCPUs (AMD EPYC).", "Together these used 10 vCPU-minutes."]}}